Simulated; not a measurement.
{"formula": "Na2MnHfTe4", "space_group": "P2/m", "property": "magnetocrystalline anisotropy and orbital moments", "method": {"name": "r²SCAN with spin–orbit coupling, in the projected form, by second variation", "program": "dft", "known_error": "On insulators with first-row d³ or high-spin d⁵ ions in our tests, it missed the measured anisotropy by up to 0.35 meV per magnetic atom. On eight of those in the DFT code, second variation missed by up to 0.13 meV, which was half of that crystal's measured value, and gave the wrong sign for one with a tiny anisotropy. r²SCAN has no unique form for spins that can tilt. On 60 random magnets with small cells, in the DFT code but with older PAW data and coarser k-meshes, the spin–orbit part in its multicollinear form, which we trust less, differed from the projected form's by a median of 21%, and had the other sign for 6. In the projected form, second variation came within 10% of self-consistent runs for 56 of the 58 of those that had both."}, "notes": ["These values belong to the calculated collinear order, which may well not be the real one, and another order would have others.", "With so heavy an element, second variation can be a third off a self-consistent result.", "The anisotropy is for 0 K, and includes the dipolar energy. We haven't tested the orbital moments against measurements.", "The remaining notes are on the crystal's structure and ground state.", "r²SCAN+rVV10 can choose the wrong magnetic order, or give one to a crystal that really has none."], "caution": "The crystal's structure or ground state is in some doubt; see the notes after the results.", "values": {"anisotropy_constant_MJ_per_m3": 0.0016, "anisotropy_energy_meV_per_magnetic_atom": 0.0022, "hard_axis": "[1 0 −0.48]", "direction_is_clear_of_the_known_error": false, "orbital_moments_μB": {"spins along [304]": {"Mn": 0.025}, "spins along b": {"Mn": 0.022}}}, "structure": {"cell": {"a": 7.28, "b": 4.162, "c": 7.759, "beta": 108.16}, "sites": [["Na", "1a", 0, 0, 0], ["Na", "1e", 0.5, 0.5, 0], ["Mn", "1f", 0, 0.5, 0.5], ["Hf", "1g", 0.5, 0, 0.5], ["Te", "2m", 0.2397, 0, 0.7153], ["Te", "2n", 0.2637, 0.5, 0.2767]], "relaxed_in": "r²SCAN+rVV10", "starting_structure": "a calculated one from the Alexandria database"}, "ground_state": {"method": "r²SCAN+rVV10", "program": "dft", "energy_above_hull_meV_per_atom": 22, "magnetic_order": "antiferromagnetic"}, "notes_on_the_results": {"notes": ["In the calculated order, spins are opposed in all of the Mn–Mn pairs at 4.16 Å. The real crystal's pattern can be another.", "Spin–orbit coupling is added to the collinear state by second variation. In r²SCAN the spin moments within atomic spheres are Mn ±4.44 μB. Without spin–orbit coupling, and on a rough k-mesh, the gap is about 0.4 eV.", "The easiest direction comes out as [304]. Spins along b cost 0.0022 meV per magnetic atom more, and along [1 0 −0.48], the hardest, 0.3192. The barrier between the first two is K = 0.0016 MJ/m³, to within about 0.0100 from the k-points and their smearing. K is too near its error, so which direction is easier isn't settled.", "In meV per magnetic atom, the energy along b less that along [304] is made of −0.043 from spin–orbit coupling in second variation and +0.045 from the dipolar fields between the atoms (without a sample's shape). Half the change in each element's spin–orbit energy is Na +0.000, Mn +0.011, Hf −0.025, Te −0.024. That splits what two elements cause together equally between them, and would add up to the first part if second order were exact.", "Orbital moments are means over a site's atoms, projected on orthogonalised (Löwdin) atomic orbitals, in second variation, and positive where parallel to the atom's spin.", "The dipolar part is summed over the spin density of the run without spin–orbit coupling. It leaves out each atom's field on itself, taking an atom to be all the points that lie nearest to it. With touching spheres as the atoms, it would be +0.046 meV per magnetic atom, in place of +0.045.", "In its projected form, r²SCAN sees the spin density only along the direction that is being tested, so a tilt of the spins away from that direction has no exchange field.", "The finest k-mesh has 288 points, with a smearing of 0.05 eV. The directions are compared by their free energies at that smearing. The PAW data and the cutoff, of 528 eV, are the defaults of the DFT code.", "The remaining notes are on the crystal's structure and ground state.", "Calculated moments can open a gap as narrow as this crystal's in one that is really a metal, as r²SCAN's do in TaSe₂, though a real gap may also be wider."]}, "run_times": {"this_property": ["r²SCAN single point (16 atoms, 36 k-points, spin-polarised): 40 s on 8 vCPUs (Intel Xeon).", "NumPy and SciPy, dipolar sum over the spin density: 12 s on 8 vCPUs (Intel Xeon).", "r²SCAN single point with force-theorem magnetic anisotropy, continued from the converged state (16 atoms, 36 k-points, 288-point k-mesh for the non-self-consistent bands, spin-polarised): 4.0 min on 8 vCPUs (Intel Xeon).", "Together these used 39 vCPU-minutes."]}}